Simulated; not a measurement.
{"formula": "Rb3CuS2", "space_group": "R-3c", "property": "band gap under pressure", "method": {"name": "r²SCAN+rVV10, from cells of slightly less and more volume with the shape and atoms relaxed, at 0 K", "program": "dft", "known_error": "In our tests of r²SCAN on nine mostly stiff crystals without moments, the gap's dE/d ln V was on average 1.0 eV from the measured one and its dE/dP 7 meV per GPa, though a soft crystal's error per GPa can be many times that."}, "notes": ["The remaining notes are on the crystal's structure and ground state.", "r²SCAN+rVV10 puts Cu's and Ag's filled d levels too high, so such a compound's gap is typically 0.6 to 1.1 eV too narrow, and can close."], "caution": "The crystal's structure or ground state is in some doubt; see the notes after the results.", "structure": {"cell": {"a": 8.961, "c": 17.361}, "sites": [["Rb", "18e", 0.2798, 0, 0.25], ["Cu", "6b", 0, 0, 0], ["S", "12c", 0, 0, 0.1221]], "relaxed_in": "r²SCAN+rVV10", "starting_structure": "a calculated one, made by putting other elements into a structure from the Materials Project or the Crystallography Open Database and relaxing it with the learned potential PET-OMat"}, "values": {"gap_slope_with_pressure_meV_per_GPa": 129, "gap_slope_with_log_volume_eV": -2.74, "least_direct_gap_slope_with_log_volume_eV": -2.74, "hydrostatic_bulk_modulus_GPa": 21.2}, "ground_state": {"method": "r²SCAN+rVV10", "program": "dft", "energy_above_hull_meV_per_atom": 0, "band_gap_eV": 2.26, "magnetic_order": "none"}, "notes_on_the_results": {"notes": ["With 2% less and more volume (steps of 0.02 in ln V), and the shape and atoms relaxed, the pressure changes by +0.44 and −0.40 GPa, which is a bulk modulus of 21.2 GPa. Each 1% of volume changes a by 0.37% and c by 0.25%.", "The r²SCAN+rVV10 gap changes by +55 meV when squeezed and by −55 meV when stretched, so dE/d ln V is −2.74 eV and dE/dP is 129.2 meV per GPa.", "The gap stays direct, so the least direct gap has nearly the same slope.", "The remaining notes are on the crystal's structure and ground state.", "Learned potentials relaxed some other structures of this formula and put them higher, and DFT didn't calculate them, so one may still be lower."]}, "run_times": {"this_property": ["r²SCAN+rVV10 relaxation in a fixed cell, 5 runs (12 atoms, 5×5×5 k-mesh): from 6 s (1 step) to 17 s (3 steps) on 16 vCPUs (Intel Xeon), summing to 55 s.", "r²SCAN+rVV10 single point with band energies, 3 runs (12 atoms, 3×3×3 k-mesh, bands at 24 k-points): 17 to 18 s each on 4 vCPUs (Intel Xeon), summing to 52 s.", "Together these used 18 vCPU-minutes."]}}